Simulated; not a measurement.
{"material": "amorphous In₆₈Sn₂₆W₆ oxide", "nominal_atomic_percent": {"In": 25.0, "O": 63.24, "Sn": 9.56, "W": 2.21}, "how_its_cells_were_made": "The learned potential PET-MAD-S 1.6 cooled 6 melts of about 102 atoms (starting temperature 3200 to 3800 K) at 73 to 230 K/ps, with its pressure corrected to DFT's, to 45% of their starting temperature, and then to 300 K in a few ps. VASP, in r²SCAN+rVV10 without spin, then relaxed each glass's atoms and volume at 0 K. Springs kept the hot anions from pairing. So fast a quench leaves more disorder than a real glass has, and the composition may really crystallise or unmix.", "cell": "Number 1 of 6. One cell's values scatter about the glass's.", "atoms_in_the_cell": {"In": 26, "O": 65, "Sn": 10, "W": 2}, "structure": {"method": "A learned potential's quench, last relaxed in r²SCAN+rVV10 by our DFT code.", "cubic_cell_side_angstrom": 11.108, "positions_angstrom": {"In": [[6.16, 3.76, 0.34], [6.63, 8.88, 1.41], [9.87, 0.21, 5.02], [2.44, 3.0, 0.38], [1.88, 10.53, 4.88], [7.84, 1.47, 8.22], [6.43, 7.25, 9.75], [5.33, 3.52, 6.73], [6.35, 6.66, 6.73], [10.27, 2.91, 1.23], [9.7, 7.19, 9.02], [0.87, 9.41, 9.28], [3.62, 8.52, 10.77], [8.75, 3.6, 5.88], [6.66, 4.93, 3.97], [8.44, 6.12, 1.54], [1.76, 10.64, 1.49], [7.56, 1.28, 2.92], [10.62, 8.32, 2.87], [3.4, 5.97, 8.72], [8.37, 9.58, 7.49], [6.2, 0.2, 10.49], [5.48, 0.06, 5.95], [0.02, 1.47, 8.88], [9.46, 10.85, 0.55], [11.01, 8.08, 6.11]], "O": [[6.98, 5.1, 9.99], [5.56, 1.06, 4.1], [4.17, 10.66, 7.84], [3.35, 3.06, 2.4], [1.99, 1.91, 9.84], [2.37, 6.8, 0.63], [3.95, 9.9, 5.31], [10.97, 6.51, 7.51], [9.98, 5.38, 10.02], [5.9, 2.26, 1.86], [3.67, 7.37, 5.46], [8.69, 3.34, 7.96], [1.23, 1.58, 1.72], [9.3, 0.49, 7.0], [8.09, 10.82, 4.2], [6.35, 7.05, 4.66], [7.39, 10.85, 1.07], [9.43, 1.2, 2.02], [5.09, 7.81, 7.91], [8.94, 8.33, 5.76], [6.29, 1.72, 6.87], [2.43, 5.27, 6.78], [9.92, 2.44, 10.31], [3.6, 2.27, 7.49], [7.07, 4.79, 6.1], [6.07, 5.35, 1.9], [2.43, 9.41, 3.11], [0.83, 4.18, 0.84], [5.61, 9.27, 10.59], [10.61, 6.34, 1.81], [0.37, 7.0, 4.31], [6.66, 9.54, 6.23], [7.06, 2.28, 10.13], [4.43, 1.16, 10.02], [3.96, 0.28, 1.7], [4.7, 4.2, 4.83], [10.97, 9.79, 1.52], [1.68, 9.17, 6.49], [1.64, 0.12, 8.17], [0.04, 7.78, 10.41], [7.7, 2.93, 4.22], [5.05, 5.2, 7.8], [1.6, 5.12, 9.37], [10.48, 4.62, 5.72], [8.45, 4.05, 0.9], [7.62, 10.73, 9.09], [4.09, 4.23, 0.18], [10.65, 3.32, 3.24], [11.01, 9.66, 4.52], [5.87, 9.39, 3.36], [0.42, 2.81, 7.45], [7.8, 7.57, 0.2], [8.7, 5.52, 3.54], [2.98, 1.28, 4.14], [2.63, 8.08, 8.81], [10.66, 10.92, 10.03], [10.32, 8.99, 8.01], [0.57, 1.15, 4.87], [3.56, 6.34, 3.19], [4.62, 7.99, 1.62], [4.59, 6.63, 10.42], [2.35, 10.1, 10.71], [1.64, 4.4, 4.14], [8.44, 8.29, 2.71], [7.8, 7.48, 8.21]], "Sn": [[4.12, 8.37, 3.66], [4.14, 5.99, 1.28], [1.37, 2.48, 3.6], [8.6, 3.93, 9.9], [7.5, 8.79, 4.46], [3.15, 5.46, 4.93], [10.72, 5.24, 3.79], [3.55, 8.77, 7.07], [0.63, 4.71, 7.48], [0.65, 5.99, 11.08]], "W": [[4.38, 1.59, 2.8], [3.22, 1.0, 8.66]]}}, "density": {"method": "The volume that VASP's r²SCAN+rVV10 gave after the learned potential's quench.", "known_error": "It was 4% from the measured density (root mean square) in 45 oxide glasses and dense films.", "g_per_cm3": 6.76}, "thermal_conductivity": {"method": "Calculated by the harmonic theory of Allen and Feldman, in r²SCAN+rVV10 without spin, by our plane-wave PAW DFT code. That relaxed the cell's atoms again at its volume, to 0.003 eV/Å, and found its force constants by perturbation theory, at 500 eV and Γ. They were interpolated to 4×4×4 wavevectors, with the long-ranged forces of the Born charges. A mode's diffusivity sums its couplings to the others by the heat flux, and we gave that sum's delta function a Gaussian's standard deviation of 0.98 meV, which is four spacings of the lower half of the modes. The modes have Bose–Einstein statistics, and the structure is frozen at every temperature. Anharmonicity, the long free paths of sound waves, any electrons' heat and a film's interfaces are left out.", "known_error": "It usually reads low, and it failed its check on films. For about 55 bulk oxide glasses at room temperature, it gave a median 0.8 of the measured value, and 0.65 to 1.1 for eight in ten. About a quarter of those were measured as diffusivities, which we multiplied by our own heat capacities. For 19 oxide and nitride films the median was 0.8 too, but that range was 0.5 to 1.6, and it predicted the changes between one laboratory's films no better than assuming none. In–Zn and In–Ga–Zn oxides read 0.45 to 0.75, and no oxide of Hf or Zr could be checked. Other temperatures are nearly unchecked, and the cold values can be much lower still, as Si₃N₄'s was at 100 K.", "at_300_k_w_per_m_k": 0.756, "along_x_y_and_z_at_300_k_w_per_m_k": [0.767, 0.751, 0.749], "by_temperature_w_per_m_k": {"100 K": 0.438, "150 K": 0.565, "200 K": 0.652, "250 K": 0.713, "300 K": 0.756, "400 K": 0.807, "500 K": 0.836, "600 K": 0.853}}, "dielectric_response": {"method": "Perturbation theory in r²SCAN+rVV10 by our DFT code, on a shifted 2×2×2 mesh, with the ions' part from the harmonic modes at Γ. One soft mode can dominate that part in a cell.", "known_error": "These weren't themselves checked against measurements. In 356 oxide cells both constants were a median 2% above those of a method in VASP, whose static constant erred by about 25% against measured oxides. That one was 1.6 to 1.8 times too high for five of nine films with much La or Zr, and only 0.4 to 0.6 of the four highest measured constants, those of Nb₂O₅, SrTa₂O₆, LaLuO₃ and a bismuth borate.", "electronic_dielectric_constant": 4.38, "static_dielectric_constant": 16.5, "mean_born_charges_e": {"In": 3.3, "O": -2.13, "Sn": 4.1, "W": 5.7}}, "notes_on_the_results": {"remarks": ["2 of the 6 melts showed Bragg peaks at first, and ended amorphous only when cooled again, faster."]}, "run_times": ["r²SCAN+rVV10 relaxation, perturbation theory with a field and Allen–Feldman sums in our DFT code (103 atoms): 656 s on 16 vCPUs (AMD EPYC)."]}